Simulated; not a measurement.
{"formula": "LaZn2Ga2", "space_group": "I4/mmm", "property": "relaxed structure and formation energy", "method": {"name": "r²SCAN", "program": "dft", "known_error": "On alloys and other crystals with few anions or none in our tests, it missed measured formation enthalpies by 0.05 eV per atom and volumes by 1.5% on average. Its competing phases and elements may have used any of our builds. Put on one zero, their energies agreed within 0.13 meV per atom in nine of ten, but about one magnetic run in fifty ended in another state."}, "notes": ["A learned potential took the relaxation's first steps, and DFT finished it. No distortion of lower symmetry was looked for, except any that an order of spins or orbitals brings, so the crystal may be unstable against one.", "The hull is built from a list of measured and predicted phases of these elements, in the same method. Most of those were relaxed by a learned potential and then loosely by DFT, which in a few left the potential's cell as it was.", "The states at the Fermi level are averaged over about 0.1 eV.", "The formation energy is relative to double hcp La, hcp Zn and α-Ga."], "structure": {"cell": {"a": 4.284, "c": 10.613}, "sites": [["La", "2a", 0, 0, 0], ["Zn", "4d", 0, 0.5, 0.25], ["Ga", "4e", 0, 0, 0.3818]], "relaxed_in": "r²SCAN", "before_relaxation": {"source": "a calculated one from the Alexandria database", "space_group": "I4/mmm", "cell": {"a": 4.326, "c": 10.7}, "sites": [["La", "2a", 0, 0, 0], ["Zn", "4d", 0, 0.5, 0.25], ["Ga", "4e", 0, 0, 0.382]]}}, "values": {"formation_energy_eV_per_atom": -0.591, "energy_above_hull_meV_per_atom": 0, "cohesive_energy_eV_per_atom": 3.1, "band_gap_eV": 0.0, "states_at_fermi_level_per_eV_per_atom": 0.27, "unenhanced_sommerfeld_coefficient_mJ_per_K2_per_mol_of_atoms": 0.63, "density_g_per_cm3": 6.97, "volume_Å3_per_atom": 19.48, "magnetic_order": "none", "dimensions_of_bonding": 3, "is_polar": false, "nearest_neighbours_Å": {"Ga–Ga": 2.51, "Zn–Ga": 2.56, "La–Ga": 3.28}, "neighbours": {"La": "8 Ga at 3.28 Å and 8 Zn at 3.41 Å", "Zn": "4 Ga at 2.56 Å, 4 Zn at 3.03 Å and 4 La at 3.41 Å [distorted cuboctahedron]", "Ga": "1 Ga at 2.51 Å, 4 Zn at 2.56 Å and 4 La at 3.28 Å"}, "lowest_mixture_of_other_formulas": [{"formula": "La2Zn3Ga5", "space_group": "Ibam", "share_of_atoms": 0.5, "formation_energy_eV_per_atom": -0.589, "structure_is_from": "Alexandria"}, {"formula": "La2Zn5Ga3", "space_group": "Ibam", "share_of_atoms": 0.5, "formation_energy_eV_per_atom": -0.543, "structure_is_from": "Alexandria"}], "energy_above_that_mixture_meV_per_atom": -25}, "notes_on_the_results": {"notes": ["Another structure of this formula, one built by analogy with a form of PrZn₂Ga₂, in space group I4/mmm too but with its atoms arranged differently, lies 40 meV per atom above the crystal.", "The relaxed crystal is itself among the listed phases, one from Alexandria.", "No lower state came from starting with parallel spins."]}, "run_times": {"relaxation_and_ground_state": ["The learned potential PET-MAD, first guess at the structure, which DFT may not use (5 atoms): 13 s on 4 vCPUs (AMD EPYC).", "r²SCAN single point, 5 runs (5 atoms): from 5 s (400 k-points, light settings) to 8 s (400 k-points, spin-polarised, light settings) on 4 vCPUs, summing to 36 s.", "r²SCAN relaxation, 2 runs (5 atoms, 5 steps): 10 s (400 k-points) and 14 s (864 k-points) on 4 vCPUs (AMD EPYC).", "r²SCAN single point with band energies (5 atoms, 512 k-points, bands at 199 k-points): 13 s on 4 vCPUs (AMD EPYC).", "Together these used 5.7 vCPU-minutes."]}}